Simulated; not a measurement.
{"formula": "AgHg2PO4", "space_group": "Pbam", "property": "lattice thermal conductivity", "of": {"temperature_K": 300}, "method": {"name": "the phonons' Boltzmann equation with three-phonon, four-phonon and isotope scattering, and wave-like tunnelling between branches, on forces from r²SCAN", "program": "The DFT code, phono3py 4.13 and FourPhonon 1.3, with our own scripts for the force constants", "known_error": "In our tests near 300 K, some in PBEsol, crystals that were too anharmonic for this method or had imaginary modes came out at 0.3 to 4 times the measured value."}, "notes": ["Wavevectors q are in the reciprocal axes of the conventional cell.", "The values leave out spin–orbit coupling.", "The remaining notes are on the crystal's structure and ground state.", "r²SCAN puts Cu's and Ag's filled d levels too high, so such a compound's gap is typically 0.8 to 1.5 eV too narrow, and can close."], "caution": "Some of these results are doubtful; see the notes after them.", "structure": {"cell": {"a": 8.658, "b": 9.295, "c": 6.216}, "sites": [["Ag", "4g", 0.0292, 0.1492, 0], ["Hg", "8i", 0.247, 0.9687, 0.2119], ["P", "4h", 0.0429, 0.7147, 0.5], ["O", "4h", 0.119, 0.8653, 0.5], ["O", "4h", 0.1692, 0.595, 0.5], ["O", "8i", 0.0513, 0.301, 0.2912]], "relaxed_in": "r²SCAN", "starting_structure": "a measured one from the Crystallography Open Database"}, "values": {"conductivity_W_per_m_K": null}, "ground_state": {"method": "r²SCAN", "program": "dft", "energy_above_hull_meV_per_atom": 0, "magnetic_order": "none"}, "notes_on_the_results": {"notes": ["The conductivity isn't settled, since at 300 K the calculated widths of its phonons are on average 8.6% of their frequencies, and we trust this perturbation theory only up to 8%. The fitted force constants give no imaginary phonon.", "The solution itself came to 0.67 W/(m K), as a mean over directions. That and the figures below may be far off, and count as no values. In our tests, crystals that were too anharmonic mostly came out at 0.4 to 0.9 times their measured conductivities, but CuI at 4 times. The force constants were fitted to the forces in 46 randomly displaced supercells, with Born charges found by perturbation theory with r²SCAN.", "By direction, the solution came to 0.63 W/(m K) along a, 0.57 along b and 0.80 along c.", "The heat capacity is 2.03 MJ/(m³ K). In displacements as large as classical thermal motion's, the cubic forces are 16% of the harmonic ones. The strongest bonds set that figure, which says little of a loosely held atom. Over all the modes, most of which carry little heat, the phonons' widths are on average 8.6% of their frequencies. Four-phonon collisions make 19% of the scattering of those that carry the heat.", "Half of the heat is carried by phonons below 35 cm⁻¹, and nine tenths below 358, in a spectrum that reaches 1064 and whose widest gap runs from 608 to 917. Half is carried by free paths of over 3.8 nm, in modes that hold 1.1% of the heat capacity. Half is carried by phonons that are faster than 1.4 km/s, and half by those that live longer than 2.9 ps. These medians follow whichever modes still carry the heat, so more scattering can raise them.", "By frequency, in steps of 100 cm⁻¹ from zero, the shares of the heat are 74, 8, 6, 4, 1 and 5%, with 2% above 600. By branch, counted from the lowest at each wavevector, the first 6 carry 18, 17, 12, 1, 1 and 1%, and the other 90 together 51%.", "These are the 8 modes with the largest shares of the heat on this mesh of 175 wavevectors, each with its number of equivalent wavevectors, its frequency, speed and lifetime, and their joint share: branch 3 at q = (0, 1/5, 0), ×2, 22 cm⁻¹, 2.7 km/s, 18 ps, 5.4%; branch 1 at q = (1/5, 1/5, 0), ×4, 14 cm⁻¹, 1.3 km/s, 31 ps, 4.0%; branch 2 at q = (1/5, 0, 0), ×2, 15 cm⁻¹, 1.8 km/s, 27 ps, 3.9%; branch 3 at q = (1/5, 0, 0), ×2, 23 cm⁻¹, 2.7 km/s, 11 ps, 3.5%; branch 2 at q = (0, 1/5, 0), ×2, 14 cm⁻¹, 1.8 km/s, 20 ps, 2.6%; branch 2 at q = (1/5, 0, 1/7), ×4, 20 cm⁻¹, 1.7 km/s, 12 ps, 2.5%; branch 2 at q = (0, 1/5, 1/7), ×4, 18 cm⁻¹, 1.6 km/s, 13 ps, 2.4%; branch 1 at q = (1/5, 1/5, 1/7), ×8, 18 cm⁻¹, 1.4 km/s, 9.1 ps, 2.3%. The modes nearest Γ also stand for the longer waves that the mesh misses, so their shares, and those of the lowest frequencies, depend on the mesh. The four-phonon rates are sampled at random, so the lifetime and share of a mode that is scattered mostly that way can be far off.", "It would be 17% higher without four-phonon scattering, 1% higher with one isotope of each element, and 1% lower by relaxation times, which treat every collision as resisting the flow. Tunnelling between modes gives 39% of it, or 0.26 W/(m K), which is left out of the shares of the heat above. Our own correction for the longest sound waves, which phono3py's mesh samples poorly, gives 10% of the conductivity. In grains of 100 nm, whose walls scatter every phonon, it is 0.62 W/(m K), or 93% as much. That includes 0.26 W/(m K) of tunnelling, which was calculated again with the walls' scattering added to the modes' widths. Of the heat in those grains, tunnelling aside, half is carried below 40 cm⁻¹ and nine tenths below 369, and the lowest three branches carry 40%. With tunnelling, the conductivity within such a grain is 0.57 W/(m K) along a, 0.51 along b and 0.78 along c. Tunnelling isn't calculated again for the mean values without four-phonon scattering and with one isotope of each element, but is held at 0.26 W/(m K).", "By the fitted force constants, the lowest optical mode at Γ is 23 cm⁻¹, with 97% of its kinetic energy on Hg; and the lowest mode of the waves that double the cell, at q = (0, 1/2, 0), is 21 cm⁻¹, with 93% of its kinetic energy on Hg. Under 40 cm⁻¹ the fit can be off by tens of cm⁻¹, and can hide a weak instability. A mode can be low because its atoms are heavy, so these shares needn't show which atom is held most loosely.", "At 300 K its phonons are strongly damped. Heat then also shifts their frequencies, which is left out, and can change the value by a third or more.", "A separate calculation of its harmonic spectrum, by frozen waves, found no imaginary mode at its own wavevectors."]}, "run_times": {"this_property": ["Drawing of randomly displaced supercells: 2 s on 4 vCPUs (AMD EPYC).", "r²SCAN single point, 50 runs: from 24 s (128 atoms, 3 k-points) to 3.2 min (160 atoms, 9 k-points) on 16 vCPUs (Intel Xeon), summing to 55 min.", "r²SCAN DFPT permittivity and Born charges with their ground state (32 atoms, 36 k-points, further k-points of its own for the field's response): 4.0 min on 16 vCPUs (Intel Xeon).", "phono3py and FourPhonon, phonon Boltzmann transport with three-phonon scattering and randomly sampled four-phonon processes, after a fit of force constants to given forces (32 atoms, 175 three-phonon q-points): 7.8 min on 16 vCPUs (AMD EPYC).", "Together these used 18 vCPU-hours."]}}